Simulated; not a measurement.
{"fragment": "CH3CH2I", "formula": "C2H5I", "covered_by": "C6H6*, 3 in the cell, or 1.7 a nm²", "abbreviations": {"C6H6": "benzene, C6H6"}, "face": "Mo(110)", "about": "Part of a network of reactions for the thermal atomic layer deposition of Mo on itself. The slab was cut from the crystal at rev-vdW-DF2's lattice (a = 3.149 Å), and is 6.7 Å thick, with its lowest 50% of atoms held. In rev-vdW-DF2's tests of this slab with Cl, CO and an adatom, a finer k-mesh than the energies' moved an energy of adsorption by up to 0.03 eV (1.5%), a wider cell (where the site was the same) by 0.02 eV (0.8%), and more held layers by 0.02 eV (0.9%), where the percentages are of those energies' mean size. ", "method": "Plane-wave PAW DFT in our DFT code. rev-vdW-DF2 made the structures and vibrations, from starts that learned potentials proposed, and r²SCAN+rVV10, optB88-vdW and RPBE are single points on those structures. optB88-vdW is close kin to rev-vdW-DF2, so their agreement shows little. RPBE has no dispersion, so it binds large fragments too weakly, to the slab and to each other. A star marks what is adsorbed. Energies are electronic, with no zero-point energy unless they say so. PET-MAD ran with D3 dispersion. The slab is Mo100, with its lowest 50 atoms held, in a cell of 1.75 nm² by 25 Å, with a dipole correction. Its k-mesh is 2×2 shifted for structures and 3×3 for energies, which are extrapolated from a Gaussian smearing of 0.2 eV. Each energy had a search for lower electronic states. rev-vdW-DF2's also tested for a magnet, and the other methods have spin only where it found one. In a bond or a structure the slab's atoms are marked (s) and the layer's (l), and z is from the slab's highest atom under the layer alone. Atoms count as bonded within 1.22 times the sum of their covalent radii plus 0.1 Å, and hollows of different stacking aren't told apart. Wavenumbers are with the slab held still, so by the reduced mass the stretch of a bond to one of its atoms is too low, by up to about half where that atom is much the lighter. The layer is held still too, so the stretch of a heavy atom's bond to one of its light atoms can be several times too low. The layer's copies are spectators, and whatever the equation names is added to them. Every structure has that same count, which stay whole on the slab but are arranged anew, and its energy is taken against the layer alone, as its own search arranged it, which needn't be the lowest way. What is added can squeeze the spectators into the rest of a small cell, which can cost more than on a wide face at this coverage. Only a metal atom that is added, bare or in a complex, may bond to spectators, and not if one of its ligands is their like. Any other bond to one counts as another species, and so as another step. Whether such a layer would form, or last at a process's temperature, isn't tested here.", "the_layer_alone_in_rev-vdW-DF2": {"copies_by_their_bonds": {"C to 1 Mo (×3); C to 2 Mo (×2); C to 3 Mo": 3}}, "known_errors": ["Against 9 binding energies of H, O and small molecules on Ru, Rh and Ir, derived from measurements, the mean absolute error was 0.33 eV (29% of the mean size) in rev-vdW-DF2, 0.49 (43%) in r²SCAN+rVV10, 0.33 (29%) in optB88-vdW and 0.29 (25%) in RPBE. In rev-vdW-DF2, all of them were too strong. RPBE's error is mostly that of NH₃ and two alkanes, which it binds too weakly or not at all. In rev-vdW-DF2, 7 differences between them of over 0.2 eV (0.61 on average) were 25% off, and 100% had the right sign. So rev-vdW-DF2 missed our pass mark (0.2 eV and 25%, with differences under 50% off and 85% right in sign). Trends between faces are barely tested. No measured case had a halogen, a precursor or a large ligand, or was on Mo or a compound.", "That check is of clean faces. Among spectators only two values were checked, water's binding among O on Ru and CO's barrier to burning among O on Rh (with 0.44 of a layer, against the measured 0.5), and the mean absolute error was 0.18 eV (20% of the mean size) in rev-vdW-DF2, 0.33 (37%) in r²SCAN+rVV10, 0.18 (21%) in optB88-vdW and 0.27 (30%) in RPBE. These are too few for a pass.", "A lower arrangement may exist. A fragment that is no step's reactant has seldom had such a start.", "Of 161 random states and tops on covered faces, a search twice as long from another seed found one lower by over 0.1 eV for 29 (18%), by 1.12 eV at most, and only a higher one for 25. It found one for 1 of the 2 that had none.", "In 14 random cases with no spin in the narrower cells, VASP's r²SCAN+rVV10 gave the saddles' heights over their two ends within 0.008 eV of this program's on average (1.0% of their mean size), and 0.04 eV at worst."], "search": "The learned potential PET-MAD relaxed 73 starts, and then 32 changes to the lowest. Another learned potential relaxed the lowest again. DFT relaxed 4 of the proposed structures.", "reaction": "CH3CH2I(g) → CH3CH2I*", "its_energy_eV": {"covered": {"rev-vdW-DF2": -1.3, "r²SCAN+rVV10": -1.41, "optB88-vdW": -1.34, "RPBE": -0.23, "range": "1.18 eV, 110% of their mean size (0.11 eV without RPBE)", "signs": "agree"}, "clean": {"rev-vdW-DF2": -1.41, "r²SCAN+rVV10": -1.55, "optB88-vdW": -1.41, "RPBE": -0.56}}, "rise_from_the_clean_face_eV": {"rev-vdW-DF2": 0.11, "r²SCAN+rVV10": 0.14, "optB88-vdW": 0.07, "RPBE": 0.33, "range": "0.26 eV, 160% of their mean size (0.07 eV without RPBE)", "signs": "agree"}, "in_rev-vdW-DF2": {"bonded": "I to 3 Mo", "bonded_on_the_clean_face": "I to 2 Mo", "bonds_to_the_slab_Å": {"I8–Mo(s)": [2.8, 2.87, 3.24]}, "own_bonds_Å": {"C1–H2": 1.1, "C1–H3": 1.11, "C1–H4": 1.11, "C1–C5": 1.5, "C5–H6": 1.1, "C5–H7": 1.1, "C5–I8": 2.37}, "bader_charge_e": -0.23, "bader_charges_e": {"C1": 0.02, "H2": -0.0, "H3": 0.01, "H4": -0.0, "C5": -0.14, "H6": 0.02, "H7": 0.02, "I8": -0.15}, "work_function_eV": {"the_layer_alone": 3.73, "with_it": 3.54}, "wavenumbers_cm-1": "16 49 65 74 93 116 198 250 304 660 856 897 1010 1068 1187 1346 1409 1416 1422 2825 2917 2978 2989 3065", "to_the_nearest_spectators_Å": ["H3–H(l) 2.36", "I8–H(l) 3.41", "I8–H(l) 4.69"], "structure_Å": "C1 0.00 0.00 3.68; H2 -0.74 0.71 4.09; H3 0.94 0.14 4.25; H4 0.21 0.29 2.63; C5 -0.48 -1.42 3.78; H6 -0.91 -1.71 4.74; H7 0.21 -2.17 3.39; I8 -2.31 -1.72 2.30; Mo(s) -2.17 -0.32 -0.12; Mo(s) -1.23 -2.92 -0.07; Mo(s) -4.02 -2.89 -0.19; H(l) 2.70 0.21 2.67; H(l) -4.65 0.77 2.45; H(l) -4.04 -6.08 2.48"}, "notes": ["Some of the clean face's values are from a cell of another width."], "run_times": ["a search for a fragment's layers with the learned potential PET-MAD (172 atoms): 2,164 s on 16 vCPUs (Intel Xeon).", "anneals by molecular dynamics, and relaxations with a learned potential, and not DFT (136 atoms): 90 s on one shared H100.", "relaxations with a learned potential, and not DFT, 2 runs (136 to 144 atoms): 2 s each on one shared H100.", "rev-vdW-DF2 relaxation of a slab in our DFT code, 8 runs (136 to 144 atoms): 226 to 1,060 s each on 16 vCPUs (AMD EPYC, Intel Xeon).", "rev-vdW-DF2 single point on a slab in our DFT code, with a search for lower electronic states, 3 runs (136 to 144 atoms): 68 to 959 s each on 16 vCPUs (AMD EPYC, Intel Xeon).", "a search for a fragment's poses with the learned potential PET-MAD (108 atoms): 541 s on 16 vCPUs (AMD EPYC).", "a search for a fragment's poses among spectators with the learned potential PET-MAD (144 atoms): 536 s on 16 vCPUs (AMD EPYC).", "r²SCAN+rVV10 single point on a slab in our DFT code, with a search for lower electronic states, 2 runs (136 to 144 atoms): 278 to 1,031 s each on 16 vCPUs (AMD EPYC, Intel Xeon).", "optB88-vdW single point on a slab in our DFT code, with a search for lower electronic states, 2 runs (136 to 144 atoms): 112 to 473 s each on 16 vCPUs (AMD EPYC, Intel Xeon).", "RPBE single point on a slab in our DFT code, with a search for lower electronic states, 2 runs (136 to 144 atoms): 104 to 133 s each on 16 vCPUs (AMD EPYC, Intel Xeon).", "rev-vdW-DF2 force constants of an adsorbate by finite differences in our DFT code, 2 runs (144 atoms): 2,071 to 3,175 s each on 16 vCPUs (Intel Xeon)."]}